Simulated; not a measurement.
{"formula": "TlPuCl6", "space_group": "R-3", "property": "electric field gradients and quadrupole couplings", "method": {"name": "r²SCAN+U (U = 1 eV on Pu)", "program": "dft", "known_error": "In our tests on 74 crystals, none a known magnet or with a U, 83 quadrupole couplings lay typically 10% from the measured ones, but small ones can be far off, and in four salts with nearly degenerate d orbitals Fe's Mössbauer splittings were mostly 1.6 to 3 times too large."}, "notes": ["The gradients are for atoms at rest. Vzz is the tensor's principal value of largest size. A coupling is the size of eQVzz/h, for the isotope's tabulated quadrupole moment Q (Stone, IAEA, INDC(NDS)-0833, 2021).", "Spin–orbit coupling is left out, which can move the gradients at and beside Tl and Pu. In our tests it moved some heavy elements' by next to nothing, and Bi's in Bi₂Se₃ by over half.", "We haven't compared a gradient at Tl with measurement, so the known error doesn't cover it.", "The gradients are those of the magnetic state, whose order, uneven filling of the orbitals or slight distortion can give a site a gradient or an asymmetry that the structure's symmetry forbids. Where it makes a site's atoms differ, the largest is given. An NQR line leaves out the hyperfine field of that order, which would split it.", "The remaining notes are on the crystal's structure and ground state.", "r²SCAN+U can choose the wrong magnetic order, or give one to a crystal that really has none."], "caution": "The crystal's structure or ground state is in some doubt; see the notes after the results.", "structure": {"cell": {"a": 6.842, "c": 19.193}, "sites": [["Tl", "3a", 0, 0, 0], ["Pu", "3b", 0, 0, 0.5], ["Cl", "18f", 0.0085, 0.3957, 0.0909]], "relaxed_in": "r²SCAN+U (U = 1 eV on Pu)", "starting_structure": "a calculated one from the Alexandria database"}, "values": {"sites": {"Tl": {"Vzz_1e21_V_per_m2": 0.98, "asymmetry": 0.0}, "Pu": {"Vzz_1e21_V_per_m2": null}, "Cl": {"Vzz_1e21_V_per_m2": 9.54, "asymmetry": 0.23, "Vzz_axis": "towards a neighbouring Pu", "isotope": "35Cl", "quadrupole_coupling_size_MHz": 18.8, "highest_NQR_line_MHz": 9.51}}}, "ground_state": {"method": "r²SCAN+U", "program": "dft", "energy_above_hull_meV_per_atom": 127, "magnetic_order": "ferromagnetic"}, "notes_on_the_results": {"notes": ["In 10²¹ V/m², Vzz comes out as −1.05 (asymmetry 0.00) at Pu. That isn't given as a value, since the f shell may be partly filled, and this calculation can't be relied on for which of its orbitals are filled.", "By Löwdin's projections, Cl's p orbital along the axis of Vzz holds 1.64 electrons, and the two across it 1.81 each on average. These counts move charge from anions to cations, so they compare only between sites with like neighbours, and to about 0.03 electron. In our tests an imbalance of under 0.2 electron followed the gradient poorly.", "The remaining notes are on the crystal's structure and ground state.", "The ground state's moments on plutonium are the spins alone, without the orbital moments that spin–orbit coupling brings. The real moments on plutonium, and their order, may be quite different, or they may vanish.", "The electrons with a U may settle in several states, and this is the lowest that a search found in this cell."]}, "run_times": {"this_property": ["r²SCAN+U single point with electric field gradients (8 atoms, 196 k-points, spin-polarised): 12 s on 16 vCPUs (AMD EPYC).", "r²SCAN+U single point (8 atoms, 196 k-points, spin-polarised): 19 s on 16 vCPUs (AMD EPYC).", "Together these used 8.3 vCPU-minutes."]}}